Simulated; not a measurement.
{"formula": "Cs2SeBr4", "space_group": "I4/mmm", "property": "orbital make-up of the electronic states", "method": {"name": "r²SCAN+rVV10, with Löwdin's projections of the states", "program": "our DFT code", "known_error": "In our tests on 61 crystals, our DFT code and VASP agreed within 0.05 eV on a centre and 1 point on a share nine times in ten, but another choice of orbitals often changes a share by 10 to 60% of itself, and typically moves a centre by 0.1 eV, or by 0.3 for an early metal's d and 0.7 for a metal's p."}, "notes": ["Our DFT code projects the states on free atoms' orbitals, made orthogonal by Löwdin's method, and our own script averages over energy, so counts and shares are approximate.", "A shell's centre is the mean energy of the middle 80% of its filled states, over all its element's atoms, and its marks are the means around their 10% and 90% points. Its count includes its share of the bonds, so a formally empty shell has one too.", "Energies are from the valence-band top, and states are counted down to −17 eV. A shell may have gaps between its marks, so its centre is a mean and needn't be a level. Weight in a distant band can pull a mark far out, and the centre too.", "The shares of the highest filled and the lowest empty state are means over any states that are degenerate with them. Those within 0.3 eV can differ, since a flatter band nearby can outweigh that state.", "The rest of the states lies in shells that aren't named, such as most elements' outer s, or in no orbital, as between the atoms. Most metals' empty p shells aren't projected on, so their neighbours' counts and shares take in part of that weight.", "The empty d shell of Cs isn't projected on, so the other atoms' shares take in part of that weight.", "These states are calculated without spin–orbit coupling, which would split Br 4p, Cs 5p and Se 4p.", "The remaining notes are on the crystal's structure and ground state.", "The gap of a halide in r²SCAN+rVV10 is typically 25 to 35% too narrow, by our tests."], "values": {"filled_shells": {"Cs 5p": {"electrons_per_atom": 6.0, "centre_eV": -7.26, "lower_mark_eV": -7.4, "upper_mark_eV": -7.1}, "Se 4p": {"electrons_per_atom": 3.8, "centre_eV": -2.7, "lower_mark_eV": null, "upper_mark_eV": 0.0}, "Br 4p": {"electrons_per_atom": 5.5, "centre_eV": -1.89, "lower_mark_eV": -3.9, "upper_mark_eV": -1.0}}, "shares_within_0.3_eV_of_the_valence_band_top_percent": {"Se 4p": 62, "Br 4p": 36, "the rest": 1}, "shares_within_0.3_eV_of_the_conduction_band_bottom_percent": {"Se 4p": 50, "Br 4p": 39, "the rest": 11}, "shares_of_the_highest_filled_state_percent": {"Se 4p": 61, "Br 4p": 38, "the rest": 1}, "shares_of_the_lowest_empty_state_percent": {"Se 4p": 50, "Br 4p": 37, "the rest": 12}}, "structure": {"cell": {"a": 7.716, "c": 9.686}, "sites": [["Cs", "4d", 0, 0.5, 0.25], ["Se", "2a", 0, 0, 0], ["Br", "8h", 0.2402, 0.2402, 0]], "relaxed_in": "r²SCAN+rVV10", "starting_structure": "a calculated one from the Alexandria database"}, "ground_state": {"method": "r²SCAN+rVV10", "program": "our DFT code", "energy_above_hull_meV_per_atom": 59, "magnetic_order": "none"}, "notes_on_the_results": {"notes": ["Part of Se 4p lies far down, among the s bands, which pull its lower mark down to −6.4 eV, so that isn't given as a value.", "The highest energy at which Cs 5p holds most of the states is −7.09 eV, and the next band begins 2.55 eV above that."]}, "run_times": {"this_property": ["Our DFT code, r²SCAN+rVV10 single point with density of states (7 atoms, 5×5×5 k-mesh, 10×10×10 k-mesh for the density of states): 9 s on 16 vCPUs (AMD EPYC)."]}}